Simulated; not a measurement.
{"formula": "Hf2Ir2BiSb", "space_group": "Pm", "property": "Bader charges", "method": {"name": "r²SCAN, with Bader's analysis of the density", "program": "our DFT code", "known_error": "In our tests on over 100 crystals, our DFT code's and VASP's mean charges of an element differed by 0.01 e in the median, and by about 0.3 e at most, in perchlorates, where our DFT code's match a calculation with all the electrons."}, "notes": ["A Bader charge is not an oxidation state: in a salt it's usually smaller, and in an alloy it also counts how the atoms share the space.", "Our own script averages the atoms' charges, and gives any maximum of the density on a bond between two like atoms of a non-metal or metalloid to those atoms.", "The values leave out spin–orbit coupling.", "The remaining notes are on the crystal's structure and ground state.", "The ground state's band edges weren't searched for again with spin–orbit coupling, so its gap with that may be too wide. The ground state's two gaps alone don't show whether spin–orbit coupling has inverted the bands.", "Without spin–orbit coupling, the gap in r²SCAN of a compound of Pb, Bi or Po can be far wider than the real one, as it is in PbTe and Bi₂Te₃.", "With spin–orbit coupling a gap in r²SCAN is usually too narrow, unless the bands are inverted, so it needn't be nearer the real one than the gap without."], "structure": {"cell": {"a": 11.012, "b": 4.493, "c": 11.021, "beta": 109.49}, "sites": [["Hf", "1a", 0, 0, 0], ["Hf", "1a", 0.2467, 0, 0.7486], ["Hf", "1a", 0.4979, 0, 0.4952], ["Hf", "1a", 0.7467, 0, 0.2477], ["Hf", "1b", 0.1219, 0.5, 0.3691], ["Hf", "1b", 0.3712, 0.5, 0.1248], ["Hf", "1b", 0.6245, 0.5, 0.8744], ["Hf", "1b", 0.8738, 0.5, 0.6226], ["Ir", "1a", 0.0027, 0, 0.7524], ["Ir", "1a", 0.2468, 0, 0.4911], ["Ir", "1a", 0.4964, 0, 0.2516], ["Ir", "1a", 0.752, 0, 0.002], ["Ir", "1b", 0.1232, 0.5, 0.1231], ["Ir", "1b", 0.3686, 0.5, 0.8737], ["Ir", "1b", 0.6245, 0.5, 0.6189], ["Ir", "1b", 0.8678, 0.5, 0.3682], ["Bi", "1a", 0.4978, 0, 0.999], ["Bi", "1a", 0.749, 0, 0.7486], ["Bi", "1a", 0.9976, 0, 0.4972], ["Bi", "1b", 0.3729, 0.5, 0.6225], ["Sb", "1a", 0.2474, 0, 0.2468], ["Sb", "1b", 0.1227, 0.5, 0.874], ["Sb", "1b", 0.6223, 0.5, 0.372], ["Sb", "1b", 0.8733, 0.5, 0.1231]], "relaxed_in": "r²SCAN", "starting_structure": "a calculated one from the Open Quantum Materials Database"}, "values": {"mean_charges_e": {"Hf": 1.75, "Ir": -1.77, "Bi": -0.01, "Sb": 0.04}, "mean_basin_volumes_Å3": {"Hf": 14.6, "Ir": 25.3, "Bi": 25.1, "Sb": 23.5}}, "ground_state": {"method": "r²SCAN", "program": "our DFT code", "energy_above_hull_meV_per_atom": 0, "magnetic_order": "none"}, "run_times": {"this_property": ["Our DFT code, r²SCAN single point with Bader charges (24 atoms, 84 k-points): 61 s on 16 vCPUs (AMD EPYC)."]}}